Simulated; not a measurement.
{"formula": "SrCaTiNbO6", "space_group": "F-43m", "property": "relaxed structure and formation energy", "method": {"name": "r²SCAN+U (U = 1.4 eV on Ti)", "program": "dft", "known_error": "On oxides and halides with a U in our tests, it missed measured formation enthalpies by 0.03 eV per atom and volumes by 1% on average. Its competing phases and elements may have used any of our builds. Put on one zero, their energies agreed within 0.13 meV per atom in nine of ten, but about one magnetic run in fifty ended in another state."}, "notes": ["A learned potential took the relaxation's first steps, and DFT finished it. No distortion of lower symmetry was looked for, except any that an order of spins or orbitals brings, so the crystal may be unstable against one.", "The hull is built from a list of measured and predicted phases of these elements, in the same method. Most of those were relaxed by a learned potential and then loosely by DFT, which in a few left the potential's cell as it was.", "The energies of the metals with a U, and of O₂, F₂ and Cl₂, each have a shift that is fitted to measured formation enthalpies.", "The states at the Fermi level are averaged over about 0.1 eV.", "Our list of phases has no other structure of this formula, so none was compared.", "The relaxed crystal is itself among the listed phases, one from the Materials Project.", "r²SCAN+U can choose the wrong magnetic order, or give one to a crystal that really has none."], "caution": "Some of these results are doubtful; see the notes after them.", "structure": {"cell": {"a": 7.904}, "sites": [["Sr", "4a", 0, 0, 0], ["Ca", "4b", 0.5, 0.5, 0.5], ["Ti", "4c", 0.25, 0.25, 0.25], ["Nb", "4d", 0.75, 0.75, 0.75], ["O", "24g", 0.0018, 0.25, 0.25]], "relaxed_in": "r²SCAN+U (U = 1.4 eV on Ti)", "before_relaxation": {"source": "a calculated one from the Materials Project", "space_group": "F-43m", "cell": {"a": 7.99}, "sites": [["Sr", "4a", 0, 0, 0], ["Ca", "4b", 0.5, 0.5, 0.5], ["Ti", "4c", 0.25, 0.25, 0.25], ["Nb", "4d", 0.75, 0.75, 0.75], ["O", "24g", 0.0027, 0.25, 0.25]]}}, "values": {"formation_energy_eV_per_atom": -3.282, "energy_above_hull_meV_per_atom": 53, "band_gap_eV": 0.0, "states_at_fermi_level_per_eV_per_atom": 0.22, "unenhanced_sommerfeld_coefficient_mJ_per_K2_per_mol_of_atoms": 0.51, "density_g_per_cm3": 4.9, "volume_Å3_per_atom": 12.35, "magnetic_order": "ferromagnetic", "kind_of_order_is_decided_in_this_method": false, "net_moment_μB_per_formula_unit": 0.27, "dimensions_of_bonding": 3, "is_polar": false, "nearest_neighbours_Å": {"Ti–O": 1.96, "Nb–O": 1.99, "Ca–O": 2.79, "Sr–O": 2.79}, "neighbours": {"Sr": "12 O at 2.79 Å [SrO₁₂ cuboctahedron]", "Ca": "12 O at 2.79 Å [CaO₁₂ cuboctahedron]", "Ti": "6 O at 1.96 Å [TiO₆ octahedron]", "Nb": "6 O at 1.99 Å [NbO₆ octahedron]", "O": "1 Ti at 1.96 Å, 1 Nb at 1.99 Å (Ti–O–Nb 180°), 2 Sr at 2.79 Å and 2 Ca at 2.79 Å"}, "shortest_distances_of_other_pairs_Å": {"Sr–Ti": 3.42, "Sr–Nb": 3.42, "Ca–Ti": 3.42, "Ca–Nb": 3.42, "Sr–Ca": 3.95, "Ti–Nb": 3.95}, "lowest_mixture_of_other_formulas": [{"formula": "Sr3Ti2NbO9", "space_group": "P-3m1", "share_of_atoms": 0.5, "formation_energy_eV_per_atom": -3.38, "structure_is_from": "Alexandria"}, {"formula": "CaTiO3", "space_group": "Pnma", "share_of_atoms": 0.167, "formation_energy_eV_per_atom": -3.455, "structure_is_from": "the Materials Project"}, {"formula": "Ca4Nb2O9", "space_group": "P2_1/c", "share_of_atoms": 0.125, "formation_energy_eV_per_atom": -3.332, "structure_is_from": "the Materials Project"}, {"formula": "CaNb2O4", "space_group": "Pbcm", "share_of_atoms": 0.117, "formation_energy_eV_per_atom": -3.012, "structure_is_from": "the Materials Project"}, {"formula": "Ca2Nb2O7", "space_group": "P2_1", "share_of_atoms": 0.092, "formation_energy_eV_per_atom": -3.294, "structure_is_from": "the Materials Project"}], "energy_above_that_mixture_meV_per_atom": 53}, "notes_on_the_results": {"notes": ["Through its 12 O, Sr shares faces with 6 Ca, 4 Ti and 4 Nb, and corners with 12 Sr. Through its 12 O, Ca shares faces with 6 Sr, 4 Ti and 4 Nb, and corners with 12 Ca. Through its 6 O, Ti shares faces with 4 Sr and 4 Ca, and corners with 6 Nb. Through its 6 O, Nb shares faces with 4 Sr and 4 Ca, and corners with 6 Ti.", "The formation energy is relative to fcc Sr (ferromagnetic in r²SCAN, unlike the real metal; the moments lower that metal by about 8 meV per Sr atom), fcc Ca, Ti's fitted energy, bcc Nb and O₂'s fitted energy.", "The magnetic order is undecided, since the lowest states are too close to rank with confidence.", "Occupations of the d shells' natural orbitals, out of 1 for each spin, with U = 1.4 eV on Ti: Ti, majority 0.26 × 2, 0.25 × 3 and minority 0.26 × 2, 0.20 × 3.", "Its electrons could fill whole bands, but these overlap the next by at least 1.72 eV.", "The crystal comes out as a metal with its U, which suits insulators: a U favours moments, and an order of charges or orbitals that would open a gap can be missed."]}, "run_times": {"relaxation_and_ground_state": ["The learned potential PET-MAD, first guess at the structure, which DFT may not use (10 atoms): 14 s on 4 vCPUs (Intel Xeon).", "r²SCAN+U single point, 10 runs: from 8 s (10 atoms, 6×6×6 k-mesh, light settings) to 25 s (20 atoms, 108 k-points, spin-polarised, light settings) on 4 vCPUs (AMD EPYC), summing to 2.6 min.", "r²SCAN+U search for the lowest filling of the orbitals (10 atoms, 3×3×3 k-mesh, spin-polarised, light settings): 52 s on 4 vCPUs (AMD EPYC).", "r²SCAN+U relaxation, 2 runs (10 atoms, 7×7×7 k-mesh, spin-polarised, 4 steps): 10 s each on 16 vCPUs (AMD EPYC).", "r²SCAN+U single point with band energies (10 atoms, 9×9×9 k-mesh, bands at 72 k-points, spin-polarised): 14 s on 16 vCPUs (AMD EPYC).", "Together these used 24 vCPU-minutes."]}}